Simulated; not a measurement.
{"formula": "Ba3Pd4Zn7", "space_group": "C2/m", "property": "Bader charges", "method": {"name": "r²SCAN, with Bader's analysis of the density", "program": "our DFT code", "known_error": "In our tests on over 100 crystals, our DFT code's and VASP's mean charges of an element differed by 0.01 e in the median, and by about 0.3 e at most, in perchlorates, where our DFT code's match a calculation with all the electrons."}, "notes": ["Sites are numbered by element in the order of the structure's list, and are given only where an element's atoms differ by 0.05 e or more.", "A Bader charge is not an oxidation state: in a salt it's usually smaller, and in an alloy it also counts how the atoms share the space.", "Our own script averages the atoms' charges, and gives any maximum of the density on a bond between two like atoms of a non-metal or metalloid to those atoms.", "Electrons between the atoms, as in an electride, count as an atom's unless the density has a maximum there."], "values": {"mean_charges_e": {"Ba": 1.21, "Pd": -0.89, "Zn": -0.01}, "charges_of_unlike_sites_e": {"Zn1": -0.12, "Zn2": 0.05, "Zn3": -0.09, "Zn4": 0.07}, "mean_basin_volumes_Å3": {"Ba": 27.8, "Pd": 24.1, "Zn": 18.3}}, "structure": {"cell": {"a": 16.588, "b": 4.442, "c": 10.756, "beta": 128.94}, "sites": [["Ba", "2a", 0, 0, 0], ["Ba", "4i", 0.2968, 0, 0.307], ["Pd", "4i", 0.1023, 0, 0.8072], ["Pd", "4i", 0.3121, 0, 0.6131], ["Zn", "2c", 0, 0, 0.5], ["Zn", "4i", 0.1083, 0, 0.3869], ["Zn", "4i", 0.3039, 0, 0.0133], ["Zn", "4i", 0.4966, 0, 0.2625]], "relaxed_in": "r²SCAN", "starting_structure": "a calculated one from the Alexandria database"}, "ground_state": {"method": "r²SCAN", "program": "our DFT code", "energy_above_hull_meV_per_atom": 46, "magnetic_order": "none"}, "run_times": {"this_property": ["Our DFT code, r²SCAN single point with Bader charges (14 atoms, 288 k-points): 25 s on 16 vCPUs (AMD EPYC)."]}}